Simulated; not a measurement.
{"formula": "CsNpVO6", "space_group": "Imma", "property": "band gap", "method": {"name": "HSE06, without phonons or spin–orbit coupling", "program": "dft", "known_error": "We have no test on such magnets, and in our tests on four magnetic dioxides of actinides HSE06 missed the measured gap by 0.3 eV on average."}, "notes": ["Whether the gap is direct is judged in the zone of the magnetic cell, which is twice as large as the crystal's primitive cell and folds its bands.", "Spin–orbit coupling, which is left out, splits a partly filled f shell, and may change this gap markedly.", "The remaining notes are on the crystal's structure and ground state.", "A partly filled 5f shell has several states in r²SCAN, and a calculation can end in one that is up to 0.1 eV per atom above the lowest, with another gap and another ranking of the magnetic orders.", "The ground state's moments on neptunium are the spins alone, without the orbital moments that spin–orbit coupling brings. The real moments on neptunium, and their order, may be quite different, or they may vanish.", "r²SCAN puts the filled 5f levels of neptunium too high and the empty ones too low, so the real gap may be much wider than r²SCAN's, as it was by 1.5 to 2 eV in our tests of three dioxides.", "r²SCAN can choose the wrong magnetic order, or give one to a crystal that really has none."], "caution": "The crystal's structure or ground state is in some doubt; see the notes after the results.", "values": {"band_gap_eV": 1.94, "gap_type": "indirect", "least_direct_gap_eV": 1.97, "band_gap_with_spin_orbit_eV": null}, "structure": {"cell": {"a": 7.05, "b": 7.725, "c": 10.42}, "sites": [["Cs", "4e", 0, 0.25, 0.6117], ["Np", "4a", 0, 0, 0], ["V", "4c", 0.25, 0.25, 0.25], ["O", "4e", 0, 0.25, 0.2944], ["O", "4e", 0, 0.25, 0.9189], ["O", "16j", 0.2018, 0.0759, 0.1272]], "relaxed_in": "r²SCAN", "starting_structure": "a calculated one from the Alexandria database"}, "ground_state": {"method": "r²SCAN", "program": "dft", "energy_above_hull_meV_per_atom": 71, "band_gap_eV": 0.9, "band_gap_with_spin_orbit_eV": 0.78, "magnetic_order": "antiferromagnetic"}, "notes_on_the_results": {"notes": ["HSE06 with spin–orbit coupling isn't set up here for magnets. The change that the coupling makes in r²SCAN would leave a gap of 1.82 eV, but what it does to this partly filled shell there needn't hold in HSE06.", "The remaining notes are on the crystal's structure and ground state.", "The ground state's band edges weren't searched for again with spin–orbit coupling, so its gap with that may be too wide."]}, "run_times": {"this_property": ["HSE06 single point with band energies, 2 runs (36 atoms, 18 k-points, bands at 8 k-points, spin-polarised): 5.1 to 7.0 min each on 32 vCPUs (AMD EPYC).", "PBEsol+U single point, 2 runs (36 atoms, 4 k-points, spin-polarised): 9 to 12 s each on 4 vCPUs (AMD EPYC).", "PBEsol+U search for the lowest filling of the orbitals (36 atoms, 4 k-points, spin-polarised, light settings): 33 s on 4 vCPUs (AMD EPYC).", "Together these used 6.6 vCPU-hours."]}}